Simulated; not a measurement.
{"formula": "CuPdSe3", "space_group": "P2_1/m", "property": "band gap", "method": {"name": "HSE06, without phonons or spin–orbit coupling", "program": "dft", "known_error": "In our tests HSE06 closed several narrow gaps, of up to 0.3 eV, and an optical one of 0.75 eV. A zero can also be false where the real crystal has a lower symmetry."}, "notes": ["The calculation keeps the crystal's symmetry, so it could miss a gap that needs orbitals or charges to order, or atoms to pair."], "structure": {"cell": {"a": 4.98, "b": 3.802, "c": 11.266, "beta": 103.66}, "sites": [["Cu", "2e", 0.2215, 0.25, 0.091], ["Pd", "2e", 0.1221, 0.25, 0.6534], ["Se", "2e", 0.0459, 0.25, 0.8772], ["Se", "2e", 0.2065, 0.25, 0.4295], ["Se", "2e", 0.5538, 0.25, 0.278]], "relaxed_in": "r²SCAN", "starting_structure": "a calculated one from the Alexandria database"}, "values": {"band_gap_eV": 0.0}, "ground_state": {"method": "r²SCAN", "program": "dft", "energy_above_hull_meV_per_atom": 88, "band_gap_eV": 0.0, "magnetic_order": "none"}, "run_times": {"this_property": ["HSE06 single point with band energies (10 atoms, 72 k-points, bands at 10 k-points): 26 s on 16 vCPUs (AMD EPYC).", "HSE06 single point (10 atoms, 72 k-points): 53 s on 16 vCPUs (Intel Xeon).", "Together these used 21 vCPU-minutes."]}}